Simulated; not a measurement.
{"material": "amorphous Ta₆₀La₂₉Si₆Hf₅ oxide", "family": "amorphous high-κ oxides", "design": {"base": "Ta", "second": "Si", "second_percent": 6, "third": "Hf", "third_percent": 5, "fourth": "La", "fourth_percent": 29, "nitrogen": 0}, "nominal_atomic_percent": {"Hf": 1.58, "La": 9.19, "O": 68.3, "Si": 1.9, "Ta": 19.02}, "method": "One cell of this glass, which learned potentials quenched from the melt and DFT then relaxed. One cell's values scatter about the glass's. Springs kept the hot anions from pairing. So fast a quench leaves more disorder than a real glass has, and the composition may really crystallise or unmix. VASP then calculated the cells in r²SCAN+rVV10 at one k-point, without spin. A cell counts as relaxed if no force is over 0.15 eV/Å. A learned potential proposes how the ions follow a strain or a field, and directions in which it slides are pinned. That can leave one cell's modulus a fifth too high. The moduli are Voigt's averages, an upper bound. Neighbours are counted within 1.32 times the cation's usual distance to its three nearest anions, and their means are over the cations. The mean bond length averages each kind of bond's median. The formation energy is from the elements' crystals and molecules, whose runs had their own cutoff and k-meshes, with no correction. The electrons' responses are plain r²SCAN's. The spectrum is of independent electrons on a finer mesh, with the empty bands raised by HSE06's shift. Tauc's line is fitted where α is 30,000 to 200,000 per cm, and no gap is given where it ends well below the cells' lowest transitions. The index is at 633 nm, from ε∞ in a finite field, with that spectrum's dispersion.", "check_against_measurements": {"summary": "Against measurements on dense films and bulk glasses of oxides and oxynitrides, this method's mean error, and its root-mean-square error in a change, were: density 1% low and 5% (45 cases); Young's modulus 18% low and 21% (29 cases); index 1% high and 3% (34 cases); dielectric constant κ 3% low and 37% (76 cases); Tauc gap 13% low and 23% (31 cases, and 1 with no value). Over amorphous materials of all sorts, they were 1% high and 2% for 50 bond lengths, and 1% high and 13% for 53 coordination numbers. No formation energy or thermal conductivity was compared.", "properties": {"density": {"bar": "met", "least_change_taken_as_resolved": "12%"}, "Young's modulus": {"bar": "missed, with an error in a change of 21% (23% among films), against a bar of 11% and 64% for predicting no change", "least_change_taken_as_resolved": "26%"}, "refractive index": {"bar": "missed, with an error in a change of 4.1% among films, against a bar of 3.5% and 19% for predicting no change", "least_change_taken_as_resolved": "7%"}, "dielectric constant κ": {"bar": "missed, with an error in a change of 37% (45% among films), against a bar of 15% and 90% for predicting no change", "least_change_taken_as_resolved": "57%"}, "Tauc gap": {"bar": "missed, with an error in a change of 23%, against a bar of 9% and 39% for predicting no change", "least_change_taken_as_resolved": "26%"}, "mean bond length": {"bar": "missed, with an error in a change of 2.7% among films, against a bar of 2% and 22% for predicting no change", "least_change_taken_as_resolved": "4%"}, "mean coordination number": {"bar": "missed, with an error in a change of 13% (15% among films), against a bar of 10% and 69% for predicting no change", "least_change_taken_as_resolved": "17%"}}}, "atoms_in_the_cell": {"Hf": 2, "La": 9, "O": 69, "Si": 2, "Ta": 19}, "density_g_per_cm3": 7.394, "youngs_modulus_gpa": 95.84, "mean_coordination": 6.281, "mean_bond_length_angstrom": 2.169, "formation_energy_ev_per_atom": -3.301, "bulk_modulus_gpa": 82.453, "shear_modulus_gpa": 36.684, "failures": [], "structure_from_the_learned_potential": {"cubic_cell_side_angstrom": 11.228, "positions_angstrom": {"Hf": [[0.444, 6.047, 4.96], [2.971, 9.551, 7.974]], "La": [[4.393, 2.466, 3.023], [7.197, 5.323, 9.959], [6.151, 7.626, 7.08], [8.597, 9.135, 10.367], [5.12, 6.426, 3.479], [4.386, 8.297, 0.208], [4.6, 1.466, 6.652], [0.419, 10.315, 5.392], [10.837, 5.603, 10.939]], "O": [[0.878, 6.101, 2.855], [2.781, 9.182, 3.333], [7.669, 8.998, 5.928], [5.604, 5.737, 5.588], [9.902, 1.615, 8.796], [10.159, 9.493, 7.105], [5.102, 10.083, 7.488], [7.487, 0.224, 3.462], [11.203, 10.812, 11.21], [11.006, 3.519, 7.078], [8.46, 6.954, 0.18], [2.279, 2.729, 7.533], [2.132, 9.65, 0.852], [8.311, 2.965, 6.515], [1.298, 10.173, 9.004], [9.936, 4.368, 2.17], [0.612, 7.991, 4.334], [3.469, 4.788, 3.444], [2.316, 7.849, 9.869], [9.464, 4.865, 9.121], [8.046, 9.085, 1.745], [7.605, 3.698, 0.642], [0.418, 10.053, 2.925], [4.665, 0.428, 4.447], [8.642, 1.056, 11.067], [5.131, 8.438, 4.926], [8.169, 6.416, 2.707], [2.566, 0.908, 2.208], [1.993, 5.27, 0.03], [1.25, 3.521, 2.201], [2.995, 7.033, 1.936], [6.173, 4.368, 2.739], [8.91, 2.595, 3.553], [1.953, 5.742, 6.176], [2.859, 10.082, 5.918], [5.945, 0.957, 9.629], [8.022, 4.8, 4.693], [0.811, 0.93, 6.905], [6.269, 8.407, 9.47], [9.39, 0.291, 5.515], [6.177, 1.242, 1.309], [3.1, 0.44, 8.153], [8.704, 7.616, 8.403], [5.346, 3.475, 10.265], [7.738, 2.999, 9.281], [10.999, 1.43, 1.638], [3.703, 3.821, 1.08], [3.773, 7.626, 7.675], [0.312, 1.565, 4.392], [3.067, 5.038, 8.798], [7.78, 10.427, 8.578], [7.236, 5.453, 7.608], [5.184, 9.89, 2.497], [4.852, 6.074, 10.655], [6.437, 10.138, 0.021], [10.705, 8.259, 9.785], [7.012, 0.516, 6.319], [0.292, 7.908, 0.963], [1.113, 1.526, 9.701], [2.835, 2.538, 5.035], [6.12, 7.331, 1.486], [0.254, 4.036, 4.577], [10.247, 6.604, 6.197], [1.259, 8.232, 7.298], [0.433, 6.217, 8.623], [4.007, 9.914, 9.831], [5.456, 3.418, 7.235], [10.675, 3.259, 10.942], [6.325, 2.608, 4.8]], "Si": [[7.726, 7.469, 1.567], [1.761, 1.339, 8.239]], "Ta": [[6.674, 10.685, 1.854], [2.221, 6.49, 7.901], [10.865, 2.879, 2.995], [8.03, 4.468, 2.899], [8.396, 10.387, 6.772], [9.416, 3.299, 8.05], [1.127, 11.194, 1.661], [7.05, 2.179, 10.843], [6.686, 4.321, 6.224], [1.161, 2.662, 5.848], [3.859, 4.569, 10.493], [2.349, 5.023, 1.953], [10.562, 1.503, 10.598], [4.086, 9.879, 4.438], [1.04, 9.094, 10.475], [1.353, 8.07, 2.53], [5.772, 10.347, 9.252], [7.852, 1.456, 4.846], [10.441, 7.617, 7.781]]}}, "structure_relaxed_by_dft": {"cubic_cell_side_angstrom": 11.17, "positions_angstrom": {"Hf": [[0.36, 5.994, 4.896], [2.966, 9.479, 7.929]], "La": [[4.374, 2.476, 3.028], [7.153, 5.352, 9.948], [6.158, 7.607, 7.05], [8.607, 9.155, 10.351], [5.095, 6.416, 3.463], [4.383, 8.26, 0.218], [4.573, 1.458, 6.634], [0.443, 10.249, 5.332], [10.774, 5.598, 10.875]], "O": [[0.847, 6.058, 2.809], [2.731, 9.124, 3.351], [7.645, 8.995, 5.864], [5.581, 5.735, 5.565], [9.819, 1.533, 8.71], [10.132, 9.439, 7.049], [5.091, 10.021, 7.451], [7.458, 0.234, 3.476], [11.081, 10.692, 11.116], [10.962, 3.501, 7.086], [8.481, 6.947, 0.19], [2.262, 2.691, 7.527], [2.131, 9.588, 0.823], [8.284, 2.962, 6.509], [1.277, 10.137, 8.916], [9.912, 4.34, 2.133], [0.541, 7.939, 4.298], [3.457, 4.774, 3.439], [2.308, 7.801, 9.739], [9.4, 4.931, 9.064], [8.04, 9.063, 1.767], [7.598, 3.686, 0.709], [0.389, 9.994, 2.86], [4.673, 0.44, 4.415], [8.557, 1.002, 11.025], [5.108, 8.398, 4.91], [8.201, 6.406, 2.731], [2.577, 0.877, 2.207], [1.985, 5.228, 0.006], [1.268, 3.47, 2.207], [2.967, 6.999, 1.914], [6.132, 4.382, 2.723], [8.859, 2.574, 3.514], [1.899, 5.684, 6.076], [2.851, 10.068, 5.894], [5.903, 0.975, 9.603], [7.986, 4.754, 4.669], [0.813, 0.901, 6.884], [6.222, 8.353, 9.465], [9.356, 0.343, 5.521], [6.12, 1.249, 1.327], [3.113, 0.424, 8.151], [8.618, 7.643, 8.344], [5.36, 3.465, 10.247], [7.733, 3.004, 9.279], [10.947, 1.426, 1.563], [3.693, 3.799, 1.066], [3.773, 7.571, 7.578], [0.33, 1.526, 4.358], [3.052, 4.982, 8.699], [7.74, 10.385, 8.567], [7.192, 5.431, 7.605], [5.15, 9.796, 2.486], [4.798, 6.047, 10.566], [6.41, 10.098, 0.039], [10.652, 8.175, 9.708], [6.975, 0.53, 6.324], [0.279, 7.87, 0.921], [1.111, 1.5, 9.702], [2.834, 2.527, 5.017], [6.144, 7.267, 1.455], [0.21, 3.98, 4.562], [10.126, 6.536, 6.159], [1.244, 8.174, 7.217], [0.44, 6.166, 8.536], [3.973, 9.863, 9.793], [5.395, 3.424, 7.216], [10.533, 3.244, 10.805], [6.281, 2.624, 4.817]], "Si": [[7.744, 7.442, 1.584], [1.751, 1.288, 8.234]], "Ta": [[6.652, 10.634, 1.88], [2.214, 6.437, 7.801], [10.811, 2.835, 2.977], [8.004, 4.443, 2.853], [8.38, 10.35, 6.763], [9.366, 3.295, 8.062], [1.135, 11.139, 1.614], [6.978, 2.179, 10.824], [6.645, 4.308, 6.199], [1.159, 2.64, 5.841], [3.819, 4.526, 10.405], [2.341, 4.989, 1.945], [10.464, 1.467, 10.524], [4.077, 9.837, 4.408], [1.036, 9.038, 10.39], [1.317, 8.029, 2.507], [5.745, 10.297, 9.226], [7.823, 1.475, 4.865], [10.369, 7.561, 7.727]]}}, "run_times": ["melt and quench on the learned potential PET-MAD-S 1.6 (with VASP's single points, to correct its pressure), 6 runs (98 to 104 atoms): 6,032 to 8,514 s each on 4 vCPUs (AMD EPYC, Intel Xeon).", "r²SCAN+rVV10 relaxation in VASP, 6 runs (98 to 104 atoms): 497 to 9,189 s each on 16 vCPUs (AMD EPYC, Intel Xeon).", "r²SCAN response to a field in VASP, 4 runs (98 to 101 atoms): 1,964 to 4,275 s each on 16 vCPUs (AMD EPYC, Intel Xeon).", "r²SCAN+rVV10 force constants in VASP, 4 runs (98 to 101 atoms): 1,014 to 1,514 s each on 16 vCPUs (AMD EPYC, Intel Xeon).", "r²SCAN+rVV10 elastic constants in VASP, 6 runs (98 to 104 atoms): 1,031 to 2,067 s each on 16 vCPUs (AMD EPYC, Intel Xeon).", "HSE06 levels in VASP, 4 runs (98 to 101 atoms): 303 to 575 s each on 16 vCPUs (AMD EPYC, Intel Xeon).", "r²SCAN optical spectrum in VASP, 4 runs (98 to 101 atoms): 569 to 954 s each on 16 vCPUs (AMD EPYC, Intel Xeon)."]}